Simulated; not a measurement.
{"formula": "In8GaBi2", "space_group": "C2/m", "property": "electric field gradients and quadrupole couplings", "method": {"name": "r²SCAN", "program": "dft", "known_error": "In our tests on 74 crystals, 83 quadrupole couplings of various elements lay typically 10% from the measured ones, and within 25% four times in five, though small ones can be far off."}, "notes": ["The gradients are for atoms at rest. Vzz is the tensor's principal value of largest size. A coupling is the size of eQVzz/h, for the isotope's tabulated quadrupole moment Q (Stone, IAEA, INDC(NDS)-0833, 2021, and for Bi arXiv:2503.19488). A site's number counts its element's sites in the structure's order. The gradients are calculated with harder PAW data than usual, which can change the gradients at elements other than Bi by about a tenth.", "Spin–orbit coupling is left out, which can move the gradients at and beside In and Bi. In our tests it moved some heavy elements' by next to nothing, and Bi's in Bi₂Se₃ by over half."], "caution": "Some of these results are doubtful; see the notes after them.", "structure": {"cell": {"a": 13.269, "b": 6.768, "c": 6.916, "beta": 95.42}, "sites": [["In", "4i", 0.2406, 0, 1.0076], ["In", "4i", 0.3594, 0, 0.6504], ["In", "8j", 0.0757, 0.2758, 0.7498], ["Ga", "2a", 0, 0, 0], ["Bi", "4i", 0.142, 0, 0.4094]], "relaxed_in": "r²SCAN", "starting_structure": "a calculated one from the Alexandria database"}, "values": {"sites": {"In1": {"Vzz_1e21_V_per_m2": -1.58, "asymmetry": 0.49, "isotope": "115In", "quadrupole_coupling_size_MHz": 29.4, "highest_NQR_line_MHz": 4.81}, "In2": {"Vzz_1e21_V_per_m2": 5.16, "asymmetry": 0.74, "isotope": "115In", "quadrupole_coupling_size_MHz": 96.3, "highest_NQR_line_MHz": 15.3}, "In3": {"Vzz_1e21_V_per_m2": -7.33, "asymmetry": 0.24, "isotope": "115In", "quadrupole_coupling_size_MHz": 137, "highest_NQR_line_MHz": 22.7}, "Ga": {"Vzz_1e21_V_per_m2": 7.21, "asymmetry": 0.05, "isotope": "69Ga", "quadrupole_coupling_size_MHz": 29.8, "highest_NQR_line_MHz": 14.9}, "Bi": {"Vzz_1e21_V_per_m2": -14.5, "asymmetry": 0.96, "Vzz_axis": "towards a neighbouring In", "isotope": "209Bi", "quadrupole_coupling_size_MHz": 148, "highest_NQR_line_MHz": 22.8}}}, "ground_state": {"method": "r²SCAN", "program": "dft", "energy_above_hull_meV_per_atom": 79, "magnetic_order": "none"}, "notes_on_the_results": {"notes": ["At Bi, a coarser mesh of k-points changes the gradient by 7%.", "By Löwdin's projections, Bi's p orbital along the axis of Vzz holds 1.07 electrons, and the two across it 1.01 each on average. These counts move charge from anions to cations, so they compare only between sites with like neighbours, and to about 0.03 electron. In our tests an imbalance of under 0.2 electron followed the gradient poorly.", "At In1, In2, In3 and Ga, a coarser mesh of k-points may change the gradient by up to a quarter, or by 0.04 × 10²¹ V/m² where it is small.", "Where the asymmetry is near 1, Vzz's sign and axis say little."]}, "run_times": {"this_property": ["r²SCAN single point with electric field gradients, 2 runs (11 atoms, 800 eV cutoff): 62 s (300 k-points) and 98 s (640 k-points) on 16 vCPUs (Intel Xeon).", "r²SCAN single point (11 atoms, 300 k-points): 29 s on 16 vCPUs (Intel Xeon).", "Together these used 50 vCPU-minutes."]}}